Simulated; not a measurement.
{"formula": "Sr3GaP3", "space_group": "Cmce", "property": "Seebeck coefficient against doping and temperature", "of": {"carriers": "holes"}, "method": {"name": "Boltzmann equation at a constant relaxation time, on HSE06's bands with spin–orbit coupling, as our own script fitted them to its levels and r²SCAN's", "program": "The DFT code and BoltzTraP2 26.3.1", "known_error": "In our only tests with gaps over 1 eV in r²SCAN, on three oxides and TiCoSb, whose gaps reach 2.2 eV, it fell short of all 14 measured coefficients, typically by a third. Our checks add no k-points between the lines that a note describes, so a value can occasionally be off by several times what they show, above all where many bands cross near an edge, as in a supercell."}, "notes": ["Each mass is that of one parabolic band with as many holes and the same conductivity or Seebeck coefficient.", "The values without an axis are for grains of all orientations side by side.", "While one sign of carrier conducts, the coefficient depends on how the relaxation time changes with energy, and not on its length. The second set of values has scattering in proportion to the density of states, which in doped crystals missed measurements by more, nearly always falling short, and sometimes had the wrong sign.", "Doping only moves the Fermi level in the static crystal's bands, which is crude at 10²¹ per cm³. Phonon drag and polarons are left out, and whether the crystal can be so doped or so heated isn't calculated."], "caution": "The crystal's structure or ground state is in some doubt; see the notes after the results.", "values": {"net_doping_per_cm3": [1e+18, 1e+19, 1e+20, 1e+21], "seebeck_coefficient_microvolt_per_K": {"300 K": [490, 299, 146, 54], "600 K": [627, 430, 246, 104], "900 K": [701, 504, 312, 144]}, "seebeck_coefficient_with_scattering_by_density_of_states_microvolt_per_K": {"300 K": [403, 212, 67, 5], "600 K": [522, 326, 145, 23], "900 K": [593, 400, 209, 53]}, "seebeck_coefficient_by_axis_microvolt_per_K": {"a": {"300 K": [519, 327, 169, 59], "600 K": [654, 457, 269, 108], "900 K": [717, 521, 326, 148]}, "b": {"300 K": [525, 334, 176, 66], "600 K": [663, 466, 277, 122], "900 K": [730, 533, 338, 162]}, "c": {"300 K": [471, 279, 124, 38], "600 K": [596, 399, 216, 83], "900 K": [670, 474, 282, 121]}}, "conductivity_over_relaxation_time_1e18_per_ohm_m_s": {"300 K": [0.035, 0.34, 2.9, 21], "600 K": [0.026, 0.26, 2.5, 18], "900 K": [0.02, 0.2, 1.9, 15]}, "conductivity_over_relaxation_time_by_axis_1e18_per_ohm_m_s": {"a": {"300 K": [0.016, 0.16, 1.6, 16], "600 K": [0.015, 0.15, 1.5, 13], "900 K": [0.013, 0.13, 1.3, 11]}, "b": {"300 K": [0.023, 0.23, 2.4, 25], "600 K": [0.024, 0.24, 2.4, 22], "900 K": [0.021, 0.21, 2.1, 19]}, "c": {"300 K": [0.065, 0.63, 4.8, 23], "600 K": [0.04, 0.4, 3.5, 20], "900 K": [0.027, 0.26, 2.5, 17]}}, "undoped_seebeck_coefficient_microvolt_per_K": {"600 K": -332, "900 K": -289}, "undoped_seebeck_coefficient_with_scattering_by_density_of_states_microvolt_per_K": {"600 K": -875, "900 K": -656}, "undoped_seebeck_coefficient_by_axis_microvolt_per_K": {"a": {"600 K": -494, "900 K": -324}, "b": {"600 K": -395, "900 K": -280}, "c": {"600 K": -201, "900 K": -278}}, "undoped_conductivity_over_relaxation_time_1e18_per_ohm_m_s": {"600 K": 6.7e-06, "900 K": 0.0011}, "undoped_conductivity_over_relaxation_time_by_axis_1e18_per_ohm_m_s": {"a": {"600 K": 4.7e-06, "900 K": 0.00076}, "b": {"600 K": 6.5e-06, "900 K": 0.0012}, "c": {"600 K": 8.9e-06, "900 K": 0.0014}}, "undoped_carriers_of_each_sign_per_cm3": {"600 K": 91000000000000.0, "900 K": 1.7e+16}, "fermi_level_below_the_valence_band_top_eV": {"300 K": [-0.08, -0.02, 0.07, 0.22], "600 K": [-0.23, -0.11, 0.02, 0.2], "900 K": [-0.43, -0.25, -0.06, 0.16]}, "conductivity_mass_in_electron_masses": {"300 K": [0.81, 0.83, 0.96, 1.3], "600 K": [1.1, 1.1, 1.1, 1.5], "900 K": [1.4, 1.4, 1.4, 1.8]}, "seebeck_mass_in_electron_masses": {"300 K": [0.98, 1.0, 1.3, 1.8], "600 K": [1.4, 1.4, 1.5, 1.9], "900 K": [1.7, 1.7, 1.7, 1.9]}, "highest_power_factor_over_relaxation_time_1e10_W_per_m_K2_s": {"300 K": 7.6, "600 K": 21, "900 K": 32}, "doping_at_that_power_factor_per_cm3": {"300 K": 4e+20, "600 K": 6e+20, "900 K": 8e+20}, "seebeck_coefficient_at_that_power_factor_microvolt_per_K": {"300 K": 87, "600 K": 135, "900 K": 159}, "with_a_coefficient_of_at_least_100_microvolt_per_K": {"highest_power_factor_over_relaxation_time_1e10_W_per_m_K2_s": {"300 K": 7.5}, "doping_at_that_power_factor_per_cm3": {"300 K": 3e+20}, "seebeck_coefficient_at_that_power_factor_microvolt_per_K": {"300 K": 100}}, "gap_of_these_bands_eV": 1.37}, "structure": {"cell": {"a": 18.733, "b": 6.382, "c": 12.385}, "sites": [["Sr", "8f", 0, 0.1781, 0.1492], ["Sr", "16g", 0.1764, 0.1901, 0.8692], ["Ga", "8d", 0.4138, 0, 0], ["P", "8f", 0, 0.2042, 0.3983], ["P", "16g", 0.1588, 0.2044, 0.6199]], "relaxed_in": "r²SCAN+rVV10", "starting_structure": "a measured one from the Crystallography Open Database"}, "ground_state": {"method": "r²SCAN+rVV10", "program": "dft", "energy_above_hull_meV_per_atom": 0, "magnetic_order": "none"}, "notes_on_the_results": {"notes": ["The bands are r²SCAN's, corrected by a fit to HSE06's own levels at 34 k-points. Near the edges the fit misses a point that is left out of it by about 4 meV, on average.", "The bands have a gap of 1.37 eV, against a gap of 1.00 eV in r²SCAN with spin–orbit coupling.", "The sums count the calculated bands' states within 1.2 eV of the band edges, with BoltzTraP2's limit on the Fermi function's argument (fd._FD_XMAX) set to 60. For the second set, our script finds the mean squared velocity at each energy in bins of 0.005 meV, on up to eight randomly shifted k-meshes.", "BoltzTraP2 interpolated the bands from 405 k-points that symmetry leaves distinct, and misses further points near the edges by about 2 meV. The crystal's lattice planes lie up to 12.4 Å apart, so each k-point near a band edge was put on a line of 16 across the zone, at right angles to those planes. As a check, the sums were repeated with lines of half as many, and with a Fourier series that is smoother from one line to the next, each time with other random shifts. That changes the given tables of Seebeck coefficients and conductivities by 4% or less, with a coefficient's size taken as at least 86 μV/K and at most 500.", "The undoped values hang on the gap, and the coefficient above all on the assumption that electrons and holes have the same relaxation time. At 600 and 900 K they hold only for a perfect crystal, since a real one's defects can outnumber so few carriers. At 300 K so few carriers cross the gap that they aren't given.", "The highest power factor is sought among the dopings of 10¹⁷ to 10²¹ per cm³ that give the coefficient the carriers' own sign, and leave the Fermi level within 0.5 eV of the gap. At 300 K its coefficient is under 100 μV/K in size, so the carriers' own conduction of heat would leave a poor thermoelectric.", "The remaining notes are on the crystal's structure and ground state.", "Learned potentials relaxed some other structures of this formula and put them higher, and DFT didn't calculate them, so one may still be lower.", "At its size, the gap in r²SCAN+rVV10 is typically 20 to 40% too narrow, by our tests, and can be under half the real one."]}, "run_times": {"this_property": ["r²SCAN single point (28 atoms, 12 k-points): 9 s on 4 vCPUs (AMD EPYC).", "r²SCAN single point (28 atoms, 48 k-points): 8 s on 16 vCPUs (AMD EPYC).", "r²SCAN single point with band energies (28 atoms, 12 k-points, bands at 31 k-points): 15 s on 16 vCPUs (AMD EPYC).", "r²SCAN single point with band energies (28 atoms, 12 k-points, bands at 4 k-points): 13 s on 4 vCPUs (AMD EPYC).", "r²SCAN+SOC single point with band energies, 4 runs (28 atoms, 12 k-points): from 22 s (bands at 4 k-points) to 2.4 min (bands at 58 k-points) on 16 vCPUs, summing to 4.8 min.", "Gaussian-process model of a hybrid's correction to the bands, 3 runs: 2 s each on 4 vCPUs (AMD EPYC), summing to 6 s.", "HSE06+SOC single point with band energies, 5 runs (28 atoms, 6 k-points, bands at 6 k-points, light settings): 2.8 to 5.3 min each on 32 vCPUs (Intel Xeon), summing to 17 min.", "r²SCAN+SOC single point with band energies, 5 runs (28 atoms, 12 k-points, bands at 65 k-points): 2.8 to 7.9 min each on 16 vCPUs (Intel Xeon), summing to 20 min.", "BoltzTraP2, band interpolation and Boltzmann transport, 3 runs (28 atoms, 21 bands): from 12 s to 13 s (both of those: 405 irreducible k-points) on 4 vCPUs (AMD EPYC), summing to 37 s.", "Together these used 16 vCPU-hours."]}}